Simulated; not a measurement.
{"formula": "Y3Mg2Sb3O14", "space_group": "R-3m", "property": "Seebeck coefficient against doping and temperature", "of": {"carriers": "electrons"}, "method": {"name": "Boltzmann equation at a constant relaxation time, on HSE06's bands with spin–orbit coupling, as our own script fitted them to its levels and r²SCAN's", "program": "The DFT code and BoltzTraP2 26.3.1", "known_error": "In our only tests with gaps over 1 eV in r²SCAN, on three oxides and TiCoSb, whose gaps reach 2.2 eV, it fell short of all 14 measured coefficients, typically by a third."}, "notes": ["BoltzTraP2 interpolated the bands from 92 k-points that symmetry leaves distinct, and misses further points near the edges by about 3 meV.", "Each mass is that of one parabolic band with as many electrons and the same conductivity or Seebeck coefficient.", "The values without an axis are for grains of all orientations side by side.", "While one sign of carrier conducts, the coefficient depends on how the relaxation time changes with energy, and not on its length. The second set of values has scattering in proportion to the density of states, which in doped crystals missed measurements by more, nearly always falling short, and sometimes had the wrong sign.", "The highest power factor is sought among the dopings of 10¹⁷ to 10²¹ per cm³ that give the coefficient the carriers' own sign, and leave the Fermi level within 0.5 eV of the gap.", "Doping only moves the Fermi level in the static crystal's bands, which is crude at 10²¹ per cm³. Phonon drag and polarons are left out, and whether the crystal can be so doped or so heated isn't calculated.", "The remaining notes are on the crystal's structure and ground state.", "The gap in r²SCAN is typically 20 to 30% too narrow, by our tests."], "caution": "Some of these results are doubtful; see the notes after them.", "structure": {"cell": {"a": 7.315, "c": 17.252}, "sites": [["Y", "9d", 0.5, 0, 0.5], ["Mg", "3a", 0, 0, 0], ["Mg", "3b", 0, 0, 0.5], ["Sb", "9e", 0.5, 0, 0], ["O", "6c", 0, 0, 0.1168], ["O", "18h", 0.136, 0.864, 0.6891], ["O", "18h", 0.146, 0.854, 0.4444]], "relaxed_in": "r²SCAN", "starting_structure": "a guess, made by putting other elements into another crystal's structure, and relaxing or resizing it with learned potentials"}, "values": {"net_doping_per_cm3": [1e+18, 1e+19, 1e+20, 1e+21], "seebeck_coefficient_microvolt_per_K": {"300 K": [-376, -188, -57, null], "600 K": [-467, -272, -106, null], "900 K": [-521, -325, -146, null]}, "seebeck_coefficient_with_scattering_by_density_of_states_microvolt_per_K": {"300 K": [-326, -146, -33, null], "600 K": [-416, -224, -68, null], "900 K": [-468, -272, -99, null]}, "seebeck_coefficient_by_axis_microvolt_per_K": {"a": {"300 K": [-376, -189, -57, null], "600 K": [-468, -273, -107, null], "900 K": [-522, -326, -147, null]}, "c": {"300 K": [-375, -187, -56, null], "600 K": [-465, -271, -105, null], "900 K": [-519, -322, -143, null]}}, "conductivity_over_relaxation_time_1e18_per_ohm_m_s": {"300 K": [0.068, 0.68, 6.3, null], "600 K": [0.066, 0.65, 6.1, null], "900 K": [0.063, 0.62, 5.9, null]}, "conductivity_over_relaxation_time_by_axis_1e18_per_ohm_m_s": {"a": {"300 K": [0.068, 0.68, 6.3, null], "600 K": [0.066, 0.65, 6.2, null], "900 K": [0.063, 0.63, 6.0, null]}, "c": {"300 K": [0.068, 0.68, 6.2, null], "600 K": [0.065, 0.65, 6.0, null], "900 K": [0.062, 0.61, 5.8, null]}}, "fermi_level_above_the_conduction_band_bottom_eV": {"300 K": [-0.05, 0.02, 0.18, null], "600 K": [-0.15, -0.02, 0.17, null], "900 K": [-0.28, -0.09, 0.15, null]}, "conductivity_mass_in_electron_masses": {"300 K": [0.41, 0.42, 0.45, null], "600 K": [0.43, 0.43, 0.46, null], "900 K": [0.45, 0.45, 0.48, null]}, "seebeck_mass_in_electron_masses": {"300 K": [0.4, 0.4, 0.41, null], "600 K": [0.41, 0.41, 0.42, null], "900 K": [0.41, 0.41, 0.42, null]}, "highest_power_factor_over_relaxation_time_1e10_W_per_m_K2_s": {"300 K": 2.6, "600 K": 7.1, "900 K": 13}, "doping_at_that_power_factor_per_cm3": {"300 K": 2e+19, "600 K": 6e+19, "900 K": 1e+20}, "seebeck_coefficient_at_that_power_factor_microvolt_per_K": {"300 K": -129, "600 K": -134, "900 K": -138}, "gap_of_these_bands_eV": 4.88}, "ground_state": {"method": "r²SCAN", "program": "dft", "energy_above_hull_meV_per_atom": 0, "magnetic_order": "none"}, "notes_on_the_results": {"notes": ["The bands are r²SCAN's, corrected by a fit to HSE06's own levels at 34 k-points. Near the edges the fit misses a point that is left out of it by about 4 meV, on average.", "The bands have a gap of 4.88 eV, against a gap of 3.88 eV in r²SCAN with spin–orbit coupling.", "Within 0.3 eV of their bottom, the conduction bands have minima at Γ (one valley).", "A null Seebeck coefficient at one doping is where the Fermi level would lie over 0.5 eV beyond the gap, which wasn't calculated."]}, "run_times": {"this_property": ["r²SCAN+SOC single point with band energies, 5 runs (22 atoms, 50 k-points): from 12 s (bands at 4 k-points) to 30 s (bands at 52 k-points) on 16 vCPUs (AMD EPYC), summing to 1.8 min.", "Gaussian-process model of a hybrid's correction to the bands, 3 runs: 1 to 2 s each on 4 vCPUs (AMD EPYC), summing to 5 s.", "HSE06+SOC single point with band energies, 3 runs (22 atoms, 16 k-points, light settings): from 91 s to 1.7 min (both of those: bands at 9 k-points) on 32 vCPUs (AMD EPYC), summing to 4.9 min.", "BoltzTraP2, band interpolation and Boltzmann transport (22 atoms, 15 bands, 92 irreducible k-points): 7 s on 4 vCPUs (AMD EPYC).", "BoltzTraP2, band interpolation and search for valleys (22 atoms, 15 bands, 92 irreducible k-points): 3 s on 4 vCPUs (AMD EPYC).", "Together these used 3.1 vCPU-hours."]}}